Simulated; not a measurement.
{"formula": "Y2Ir3CuSi4", "space_group": "P-4m2", "property": "Bader charges", "method": {"name": "r²SCAN, with Bader's analysis of the density", "program": "our DFT code", "known_error": "In our tests on over 100 crystals, our DFT code's and VASP's mean charges of an element differed by 0.01 e in the median, and by about 0.3 e at most, in perchlorates, where our DFT code's match a calculation with all the electrons."}, "notes": ["Sites are numbered by element in the order of the structure's list, and are given only where an element's atoms differ by 0.05 e or more.", "A Bader charge is not an oxidation state: in a salt it's usually smaller, and in an alloy it also counts how the atoms share the space.", "Our own script averages the atoms' charges, and gives any maximum of the density on a bond between two like atoms of a non-metal or metalloid to those atoms.", "Electrons between the atoms, as in an electride, count as an atom's unless the density has a maximum there.", "The values leave out spin–orbit coupling."], "structure": {"cell": {"a": 4.087, "c": 9.879}, "sites": [["Y", "2g", 0, 0.5, 0.253], ["Ir", "1a", 0, 0, 0], ["Ir", "2g", 0, 0.5, 0.6286], ["Cu", "1b", 0.5, 0.5, 0], ["Si", "1c", 0.5, 0.5, 0.5], ["Si", "1d", 0, 0, 0.5], ["Si", "2g", 0, 0.5, 0.868]], "relaxed_in": "r²SCAN", "starting_structure": "a calculated one from the Alexandria database"}, "values": {"mean_charges_e": {"Y": 1.8, "Ir": -2.33, "Cu": -0.13, "Si": 0.88}, "charges_of_unlike_sites_e": {"Ir1": -1.82, "Ir2": -2.59, "Si1": 1.22, "Si2": 1.18, "Si3": 0.57}, "mean_basin_volumes_Å3": {"Y": 14.5, "Ir": 25.2, "Cu": 13.6, "Si": 11.7}}, "ground_state": {"method": "r²SCAN", "program": "our DFT code", "energy_above_hull_meV_per_atom": 68, "magnetic_order": "none"}, "run_times": {"this_property": ["Our DFT code, r²SCAN single point with Bader charges (10 atoms, 576 k-points): 51 s on 4 vCPUs (AMD EPYC)."]}}